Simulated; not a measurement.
{"formula": "YAgGe2", "space_group": "P4/mmm", "property": "orbital make-up of the electronic states", "method": {"name": "r²SCAN, with Löwdin's projections of the states", "program": "our DFT code", "known_error": "In our tests on 61 crystals, our DFT code and VASP agreed within 0.05 eV on a centre and 1 point on a share nine times in ten, but another choice of orbitals often changes a share by 10 to 60% of itself, and typically moves a centre by 0.1 eV, or by 0.3 for an early metal's d and 0.7 for a metal's p."}, "notes": ["Our DFT code projects the states on free atoms' orbitals, made orthogonal by Löwdin's method, and our own script averages over energy, so counts and shares are approximate.", "A shell's centre is the mean energy of the middle 80% of its filled states, over all its element's atoms, and its marks are the means around their 10% and 90% points. Its count includes its share of the bonds, so a formally empty shell has one too.", "Energies are from the Fermi level, and states are counted down to −12 eV, or −17 for Y 4d, Ge 4s and Ge 4p. A shell may have gaps between its marks, so its centre is a mean and needn't be a level. Weight in a distant band can pull a mark far out, and the centre too.", "Densities of states are of both spins, and are converged to about 5%, except beside narrow peaks and in dips. Those at the Fermi level are averaged over about 0.1 eV, so beside a steep edge they take in its tail.", "The rest of the states lies in shells that aren't named, such as most elements' outer s, or in no orbital, as between the atoms. Most metals' empty p shells aren't projected on, so their neighbours' counts and shares take in part of that weight.", "The d shell of Y is wide enough to take in part of the neighbours' states, so its weight in the filled states and at the Fermi level can be too high."], "structure": {"cell": {"a": 4.397, "c": 4.099}, "sites": [["Y", "1a", 0, 0, 0], ["Ag", "1c", 0.5, 0.5, 0], ["Ge", "2e", 0, 0.5, 0.5]], "relaxed_in": "r²SCAN", "starting_structure": "a calculated one from the Alexandria database"}, "values": {"filled_shells": {"Y 4d": {"electrons_per_atom": 2.4, "centre_eV": -2.93, "lower_mark_eV": -8.4, "upper_mark_eV": -0.5}, "Ag 4d": {"electrons_per_atom": 9.8, "centre_eV": -5.04, "lower_mark_eV": -5.5, "upper_mark_eV": -3.9}, "Ge 4s": {"electrons_per_atom": 1.5, "centre_eV": -8.31, "lower_mark_eV": -10.3, "upper_mark_eV": -3.2}, "Ge 4p": {"electrons_per_atom": 2.7, "centre_eV": -2.87, "lower_mark_eV": -6.5, "upper_mark_eV": -0.7}}, "states_at_the_fermi_level_per_eV_per_atom": 0.39, "mean_states_per_eV_per_atom_in_ranges_from_the_fermi_level": {"−1.5 to 0 eV": 0.42, "−0.3 to 0 eV": 0.39, "0 to 0.3 eV": 0.39, "0 to 1.5 eV": 0.39}, "shares_at_the_fermi_level_percent": {"Ge 4p": 50, "Y 4d": 31, "Ge 4s": 7, "Ag 4d": 5, "the rest": 8}, "states_at_the_fermi_level_per_eV_per_atom_of_its_element": {"Y 4d": 0.48, "Ag 4d": 0.071, "Ge 4s": 0.053, "Ge 4p": 0.39}}, "ground_state": {"method": "r²SCAN", "program": "our DFT code", "energy_above_hull_meV_per_atom": 166, "magnetic_order": "none"}, "notes_on_the_results": {"notes": ["Within 1.5 eV of the Fermi level the density of states, per eV and atom and averaged over about 0.1 eV, is highest (0.62) at the lower end of that range. Within 1.5 eV of the Fermi level it is lowest (0.34) at +0.40 eV."]}, "run_times": {"this_property": ["Our DFT code, r²SCAN single point with density of states (4 atoms, 576 k-points, 3,600-point k-mesh for the density of states): 21 s on 4 vCPUs (Intel Xeon)."]}}